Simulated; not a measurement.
{"formula": "La2TiO5", "space_group": "Pnma", "property": "phonon spectrum", "method": {"name": "harmonic phonons by finite displacements in r²SCAN", "program": "The DFT code for the forces and phonopy 4.13 for the interpolation, with our own scripts for the force constants and sums", "known_error": "In our tests of r²SCAN on insulators without moments, the highest optical frequency at Γ, without any longitudinal shift, was typically 1.3% from the measured one (91 crystals) and the entropy at 298 K 1.2% (62), with nine in ten within about 6 and 4%, but one soft polar mode was 30% too low."}, "notes": ["The force constants are from frozen waves at 12 distinct wavevectors, on a superlattice that is at least 15 Å across.", "The LO–TO splitting is from Born charges and ε∞ found by perturbation theory with r²SCAN.", "The optical frequencies at Γ are without the shift of the longitudinal modes.", "The sums over the modes are given whether or not the crystal survives to each temperature, and leave out anharmonicity and thermal expansion.", "An instability between the calculated wavevectors could be missed, as could a weak one to a uniform strain.", "The Debye temperature is that of a Debye spectrum with the same mean frequency, and can lie far from the usual one, which rests on the sound waves.", "The dispersion's lines are in the reciprocal axes of the conventional cell, and run from Γ up to the wave that doubles the primitive cell. A point with * is interpolated, which is least sure for the lowest branches, and can make a real mode imaginary. At ζ = 0 the longitudinal modes have their shift for that direction. Only the lowest and the highest modes are listed, and … stands for the rest.", "Wavevectors q are in the reciprocal axes of the conventional cell.", "The remaining notes are on the crystal's structure and ground state.", "In a wide-gap oxide of Ti, V, Nb, Ta, Mo or W, the gap in r²SCAN is typically 0 to 15% below the measured edge of absorption, by our tests."], "structure": {"cell": {"a": 11.038, "b": 3.929, "c": 11.431}, "sites": [["La", "4c", 0.096, 0.25, 0.2157], ["La", "4c", 0.1364, 0.25, 0.5608], ["Ti", "4c", 0.1935, 0.25, 0.8722], ["O", "4c", 0.0385, 0.25, 0.8299], ["O", "4c", 0.2264, 0.25, 0.0337], ["O", "4c", 0.2618, 0.25, 0.3758], ["O", "4c", 0.2811, 0.25, 0.7298], ["O", "4c", 0.4915, 0.25, 0.102]], "relaxed_in": "r²SCAN", "starting_structure": "a measured one from the Crystallography Open Database"}, "values": {"has_imaginary_modes": false, "highest_frequency_cm-1": 849, "optical_frequencies_at_gamma_cm-1": [47, 50, 56, 61, 68, 76, 78, 79, 84, 91, 94, 99, 101, 103, 112, 113, 114, 114, 120, 128, 128, 138, 147, 151, 156, 168, 176, 183, 195, 196, 200, 207, 208, 214, 224, 226, 235, 238, 240, 241, 249, 253, 255, 255, 258, 261, 273, 288, 298, 302, 317, 322, 325, 325, 330, 334, 335, 342, 342, 343, 355, 377, 394, 394, 413, 416, 416, 416, 417, 430, 438, 440, 447, 464, 473, 474, 497, 509, 510, 516, 518, 545, 547, 602, 636, 653, 669, 682, 693, 771, 793, 811, 826], "highest_longitudinal_frequency_at_gamma_cm-1": 849, "frequencies_at_zone_boundary_cm-1": {"q = (1/2, 0, 0)": [38, 38, 44, 44, 56, 56, 58, 58, 73, 73, 79, 79, 85, 85, 107, 107, 109, 109, 110, 110, 119, 119, 129, 129, 147, 147, 152, 152, 168, 168, 185, 185, 202, 202, 211, 211, 227, 227, 234, 234, 237, 237, 249, 249, 252, 252, 255, 255, 287, 287, 299, 299, 307, 307, 323, 323, 330, 330, 331, 331, 334, 334, 365, 365, 394, 394, 406, 406, 416, 416, 417, 417, 440, 440, 445, 445, 469, 469, 487, 487, 510, 510, 517, 517, 547, 547, 641, 641, 663, 663, 685, 685, 794, 794, 841, 841], "q = (1/2, 0, 1/2)": [41, 41, 47, 47, 56, 56, 56, 56, 75, 75, 86, 86, 98, 98, 104, 104, 108, 108, 116, 116, 117, 117, 127, 127, 143, 143, 145, 145, 170, 170, 185, 185, 201, 201, 206, 206, 225, 225, 232, 232, 241, 241, 247, 247, 255, 255, 265, 265, 267, 267, 300, 300, 304, 304, 325, 325, 328, 328, 330, 330, 339, 339, 378, 378, 401, 401, 403, 403, 405, 405, 406, 406, 437, 437, 447, 447, 463, 463, 486, 486, 513, 513, 514, 514, 589, 589, 635, 635, 666, 666, 678, 678, 793, 793, 836, 836], "q = (0, 0, 1/2)": [41, 41, 46, 46, 53, 53, 56, 56, 78, 78, 78, 78, 98, 98, 101, 101, 106, 106, 109, 109, 120, 120, 125, 125, 149, 149, 152, 152, 170, 170, 189, 189, 198, 198, 208, 208, 219, 219, 237, 237, 241, 241, 247, 247, 250, 250, 255, 255, 269, 269, 300, 300, 319, 319, 323, 323, 330, 330, 332, 332, 342, 342, 366, 366, 388, 388, 405, 405, 406, 406, 414, 414, 432, 432, 449, 449, 469, 469, 488, 488, 513, 513, 514, 514, 586, 586, 642, 642, 672, 672, 702, 702, 778, 778, 826, 826], "q = (0, 1/2, 0)": [81, 81, 87, 87, 89, 89, 102, 102, 112, 112, 115, 115, 117, 117, 127, 127, 140, 140, 153, 153, 170, 170, 170, 170, 189, 189, 192, 192, 213, 213, 217, 217, 223, 223, 236, 236, 244, 244, 245, 245, 269, 269, 275, 275, 276, 276, 283, 283, 288, 288, 305, 305, 327, 327, 329, 329, 335, 335, 340, 340, 348, 348, 353, 353, 384, 384, 391, 391, 412, 412, 425, 425, 446, 446, 452, 452, 499, 499, 503, 503, 521, 521, 536, 536, 595, 595, 596, 596, 669, 669, 677, 677, 763, 763, 763, 763], "q = (1/2, 1/2, 0)": [84, 84, 84, 84, 97, 97, 97, 97, 114, 114, 114, 114, 122, 122, 122, 122, 143, 143, 143, 143, 175, 175, 175, 175, 188, 188, 188, 188, 215, 215, 215, 215, 234, 234, 234, 234, 241, 241, 241, 241, 271, 271, 271, 271, 282, 282, 282, 282, 297, 297, 297, 297, 326, 326, 326, 326, 338, 338, 338, 338, 351, 351, 351, 351, 388, 388, 388, 388, 417, 417, 417, 417, 450, 450, 450, 450, 502, 502, 502, 502, 528, 528, 528, 528, 596, 596, 596, 596, 673, 673, 673, 673, 763, 763, 763, 763], "q = (0, 1/2, 1/2)": [84, 84, 89, 89, 92, 92, 102, 102, 109, 109, 111, 111, 124, 124, 129, 129, 140, 140, 148, 148, 168, 168, 178, 178, 187, 187, 189, 189, 214, 214, 217, 217, 225, 225, 238, 238, 240, 240, 243, 243, 270, 270, 277, 277, 277, 277, 282, 282, 283, 283, 304, 304, 323, 323, 326, 326, 336, 336, 342, 342, 350, 350, 358, 358, 382, 382, 398, 398, 416, 416, 424, 424, 446, 446, 455, 455, 480, 480, 487, 487, 541, 541, 542, 542, 590, 590, 599, 599, 669, 669, 677, 677, 763, 763, 763, 763], "q = (1/2, 1/2, 1/2)": [87, 87, 87, 87, 97, 97, 97, 97, 112, 112, 112, 112, 122, 122, 122, 122, 145, 145, 145, 145, 176, 176, 176, 176, 186, 186, 186, 186, 214, 214, 214, 214, 231, 231, 231, 231, 245, 245, 245, 245, 273, 273, 273, 273, 278, 278, 278, 278, 294, 294, 294, 294, 331, 331, 331, 331, 334, 334, 334, 334, 352, 352, 352, 352, 392, 392, 392, 392, 418, 418, 418, 418, 451, 451, 451, 451, 485, 485, 485, 485, 541, 541, 541, 541, 594, 594, 594, 594, 673, 673, 673, 673, 763, 763, 763, 763]}, "dispersion_cm-1": {"(ζ, 0, 0)": {"ζ = 0": [0, 0, 0, 47, 50, 56, 61, 68, 76, 78, 79, 84, 91, 94, 99, 101, 103, "…", 698, 771, 811, 826, 849], "ζ = 1/4*": [21, 23, 42, 46, 50, 57, 60, 61, 68, 76, 77, 78, 86, 100, 102, "…", 692, 779, 806, 832, 847], "ζ = 1/2": [38, 38, 44, 44, 56, 56, 58, 58, 73, 73, 79, 79, 85, 85, 107, 107, 109, 109, 110, 110, 119, 119, 129, 129, 147, 147, 152, 152, 168, 168, "…", 641, 641, 663, 663, 685, 685, 794, 794, 841, 841]}, "(0, ζ, 0)": {"ζ = 0": [0, 0, 0, 47, 50, 56, 61, 68, 76, 79, 84, 91, 94, 99, 101, 103, 109, "…", 693, 771, 793, 811, 826], "ζ = 1/4": [63, 68, 68, 74, 85, 86, 96, 98, 99, 102, 102, 106, 116, 119, 119, "…", 686, 767, 774, 783, 791], "ζ = 1/2": [81, 81, 87, 87, 89, 89, 102, 102, 112, 112, 115, 115, 117, 117, 127, 127, 140, 140, 153, 153, 170, 170, 170, 170, 189, 189, 192, 192, 213, 213, "…", 596, 596, 669, 669, 677, 677, 763, 763, 763, 763]}, "(0, 0, ζ)": {"ζ = 0": [0, 0, 0, 47, 50, 56, 61, 68, 76, 78, 79, 84, 91, 94, 99, 101, 103, "…", 705, 771, 793, 811, 835], "ζ = 1/4*": [22, 25, 36, 49, 52, 55, 58, 62, 77, 78, 79, 81, 89, 96, 102, "…", 705, 773, 787, 817, 832], "ζ = 1/2": [41, 41, 46, 46, 53, 53, 56, 56, 78, 78, 79, 79, 98, 98, 101, 101, 106, 106, 109, 109, 120, 120, 125, 125, 149, 149, 152, 152, 171, 171, "…", 642, 642, 672, 672, 702, 702, 778, 778, 826, 826]}}, "density_of_states": {"bin_width_cm-1": 50, "percent_of_modes": [1, 9, 13, 9, 11, 10, 10, 7, 6, 7, 5, 2, 2, 4, 0, 3, 1]}, "mean_frequency_cm-1": 318, "mean_frequency_by_element_cm-1": {"La": 137, "Ti": 344, "O": 385}, "debye_temperature_of_the_mean_frequency_K": 610, "widest_gap_cm-1": 58, "branch_groups": [{"branches": 92, "range_cm-1": [0, 705], "kinetic_energy_percent": {"O": 62, "La": 26, "Ti": 12}}, {"branches": 4, "range_cm-1": [763, 849], "kinetic_energy_percent": {"O": 82, "Ti": 18}}], "zero_point_energy_meV_per_atom": 59.1, "vibrational_free_energy_meV_per_atom": {"50 K": 59, "100 K": 57, "200 K": 46, "298 K": 27, "600 K": -68, "1000 K": -251}, "vibrational_entropy_J_per_K_mol_atoms": {"50 K": 1.7, "100 K": 5.9, "200 K": 14.8, "298 K": 22.1, "600 K": 37.5, "1000 K": 49.7}, "isochoric_heat_capacity_J_per_K_mol_atoms": {"50 K": 3.6, "100 K": 9.1, "200 K": 16.5, "298 K": 20.0, "600 K": 23.4, "1000 K": 24.4}, "isochoric_specific_heat_at_298_K_J_per_g_K": 0.395, "mean_on_site_force_constant_N_per_m": {"La": 195, "Ti": 452, "O": 167}, "rms_displacement_along_one_axis_at_298_K_Å": {"La": 0.072, "Ti": 0.077, "O": 0.093}, "rms_displacement_along_one_axis_at_0_K_Å": {"La": 0.033, "Ti": 0.04, "O": 0.06}, "rms_displacement_by_axis_at_298_K_Å": {"La": {"a": 0.073, "b": 0.065, "c": 0.078}, "Ti": {"a": 0.064, "b": 0.095, "c": 0.069}, "O": {"a": 0.092, "b": 0.081, "c": 0.103}}}, "ground_state": {"method": "r²SCAN", "program": "dft", "energy_above_hull_meV_per_atom": 0, "magnetic_order": "none"}, "notes_on_the_results": {"notes": ["The zone's boundary is listed only where a wave doubles the cell. The softest mode there has 53% of its kinetic energy on La, 29% on Ti and 18% on O, and moves the atoms mostly along b. Ti moves furthest."]}, "run_times": {"this_property": ["r²SCAN single point (32 atoms, 32 k-points): 54 s on 4 vCPUs (AMD EPYC).", "r²SCAN single point, 177 runs: from 19 s (32 atoms, 32 k-points) to 2.1 min (128 atoms, 8 k-points) on 16 vCPUs (AMD EPYC), summing to 2.8 h.", "r²SCAN DFPT permittivity and Born charges with their ground state (32 atoms, 20 k-points, further k-points of its own for the field's response): 28 s on 16 vCPUs (AMD EPYC).", "phonopy, phonon spectrum and thermal properties from given force constants (32 atoms): 12 s on 4 vCPUs (Intel Xeon).", "phonopy, phonon density of states from given force constants (32 atoms): 2 s on 4 vCPUs (Intel Xeon).", "phonopy, phonon dispersion from given force constants (32 atoms): 2 s on 4 vCPUs (Intel Xeon).", "Together these used 44 vCPU-hours."]}}